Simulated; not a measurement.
{"formula": "BaMnP2Se8", "space_group": "P-3", "property": "magnetocrystalline anisotropy and orbital moments", "method": {"name": "r²SCAN with spin–orbit coupling, by second variation with a local stand-in for r²SCAN's exchange–correlation kernel in the spins' response", "program": "dft", "known_error": "On 20 ferromagnetic metals in our tests, given their measured structures and orders, it had the measured easy direction for 15 and the anisotropy constant within a factor of two for 10, but another order can reverse its sign."}, "notes": ["The finest k-mesh has 1,152 points, with 163 empty bands and a smearing of 0.1 eV.", "An element's sites are numbered as they come in the structure.", "The remaining notes are on the crystal's structure and ground state.", "r²SCAN+rVV10 can give a metal moments that are too large, or that the real one lacks, and can choose the wrong order."], "caution": "Some of these results are doubtful; see the notes after them.", "values": {"anisotropy_constant_MJ_per_m3": null}, "structure": {"cell": {"a": 6.172, "c": 8.914}, "sites": [["Ba", "1a", 0, 0, 0], ["Mn", "1b", 0, 0, 0.5], ["P", "2d", "1/3", "2/3", 0.2666], ["Se", "2d", "1/3", "2/3", 0.0244], ["Se", "6g", 0.0184, 0.3299, 0.6697]], "relaxed_in": "r²SCAN+rVV10", "starting_structure": "a calculated one from the Alexandria database"}, "ground_state": {"method": "r²SCAN+rVV10", "program": "dft", "energy_above_hull_meV_per_atom": 104, "magnetic_order": "ferromagnetic", "kind_of_order_is_decided_in_this_method": false}, "notes_on_the_results": {"notes": ["None of the figures below is given as a value, since r²SCAN loses the gap that the crystal has in its ground state.", "Spin–orbit coupling is added to the collinear state by second variation. In r²SCAN the spin moments within atomic spheres are Mn 3.29, Se2 −0.04 μB. The net spin moment gives μ₀M = 0.12 T.", "The spins come out lying in the plane at right angles to c. Along c they cost 0.84 meV per magnetic atom more, so K = −0.46 MJ/m³, to within about 0.01 from the k-points and their smearing.", "Orbital moments within atomic spheres, in second variation, with the spins along c and then along a, and positive where parallel to the atom's spin: Mn 0.001 and 0.041; Se1 0.008 and 0.001; Se2 0.001 and 0.005 μB.", "The remaining notes are on the crystal's structure and ground state.", "The magnetic order is undecided, since the lowest states are too close to rank with confidence.", "The ground state's bands, in r²SCAN+rVV10, touch or overlap only slightly, and that functional can close a real gap."]}, "run_times": {"this_property": ["r²SCAN single point with force-theorem magnetic anisotropy, 2 runs (12 atoms, 144 k-points, spin-polarised): 49 s and 2.5 min (1,152-point k-mesh for the non-self-consistent bands) on 16 vCPUs (AMD EPYC).", "pymatgen, Ewald sums of magnetic dipoles: 1 s on 4 vCPUs (AMD EPYC).", "Together these used 53 vCPU-minutes."]}}